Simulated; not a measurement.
{"formula": "FeInNpO6", "space_group": "P4_2nm", "property": "Bader charges", "method": {"name": "r²SCAN+U (U = 2.5 eV on Fe and 1 eV on Np), with Bader's analysis of the density", "program": "our DFT code", "known_error": "In our tests on over 100 crystals, our DFT code's and VASP's mean charges of an element differed by 0.01 e in the median, and by about 0.3 e at most, in perchlorates, where our DFT code's match a calculation with all the electrons."}, "notes": ["A Bader charge is not an oxidation state: in a salt it's usually smaller, and in an alloy it also counts how the atoms share the space.", "Our own script averages the atoms' charges, and gives any maximum of the density on a bond between two like atoms of a non-metal or metalloid to those atoms.", "The values leave out spin–orbit coupling.", "The remaining notes are on the crystal's structure and ground state.", "The ground state's moments on neptunium are the spins alone, without the orbital moments that spin–orbit coupling brings. The real moments on neptunium, and their order, may be quite different, or they may vanish.", "In our tests on oxides, the gap in r²SCAN with a U missed measured ones by 0.5 eV on average, and was about as often too wide as too narrow.", "r²SCAN+U can choose the wrong magnetic order, or give one to a crystal that really has none."], "structure": {"cell": {"a": 4.841, "c": 9.62}, "sites": [["Fe", "2a", 0, 0, 0], ["In", "2a", 0, 0, 0.3318], ["Np", "2a", 0, 0, 0.6653], ["O", "4c", 0.187, 0.187, 0.8348], ["O", "4c", 0.1968, 0.1968, 0.1572], ["O", "4c", 0.2039, 0.2039, 0.5065]], "relaxed_in": "r²SCAN+U (U = 2.5 eV on Fe and 1 eV on Np)", "starting_structure": "a calculated one from the Alexandria database"}, "values": {"mean_charges_e": {"Fe": 1.98, "In": 2.03, "Np": 2.87, "O": -1.15}, "mean_basin_volumes_Å3": {"Fe": 7.7, "In": 11.5, "Np": 14.0, "O": 13.2}}, "ground_state": {"method": "r²SCAN+U", "program": "our DFT code", "energy_above_hull_meV_per_atom": 17, "magnetic_order": "ferromagnetic"}, "run_times": {"this_property": ["Our DFT code, r²SCAN+U single point with Bader charges (18 atoms, 196 k-points, spin-polarised): 40 s on 16 vCPUs (Intel Xeon)."]}}